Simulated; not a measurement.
{"step": "Al(iPr-amd)Cl* → Al(iPr-amd)* + Cl*", "abbreviations": {"iPr-amd": "N,N'-diisopropylacetamidinate, C8H17N2"}, "face": "CoAl(110)", "about": "Part of a network of reactions for the thermal atomic layer deposition of CoAl on itself. The slab was cut from the crystal at rev-vdW-DF2's lattice (a = 2.839 Å), and is 6.2 Å thick, with its lowest 50% of atoms held and Al and Co outermost. It's the face that NiAl and RhAl have lowest in rev-vdW-DF2, and its surface energy is 5% above that of CoAl's own lowest, (210), at the middle of the film's range of chemical potentials. In rev-vdW-DF2's tests of this slab with Cl, CO and an adatom, a finer k-mesh than the energies' moved an energy of adsorption by up to 0.02 eV (0.8%), a wider cell (where the site was the same) by 0.006 eV (0.3%), and more held layers by 0.04 eV (1.9%), where the percentages are of those energies' mean size. The clean slab has no moment in rev-vdW-DF2, but r²SCAN+rVV10 has a magnetic state that is 41 meV an atom lower, which isn't used.", "method": "Plane-wave PAW DFT in our DFT code. rev-vdW-DF2 made the structures and vibrations, from starts that learned potentials proposed, and r²SCAN+rVV10, optB88-vdW and RPBE are single points on those structures. optB88-vdW is close kin to rev-vdW-DF2, so their agreement shows little, and RPBE has no dispersion, so it binds large fragments too weakly. A star marks what is adsorbed. Each fragment is alone in its cell on a clean face, where a film that grows is crowded and rough. Energies are electronic, with no zero-point energy unless they say so. The slab is Al56Co56, with its lowest 56 atoms held, in a cell of 1.60 nm² by 25 Å, with a dipole correction. Its k-mesh is 2×2 shifted for structures and 2×2 shifted for energies, which are extrapolated from a Gaussian smearing of 0.2 eV. Each energy had a search for lower electronic states. rev-vdW-DF2's also tested for a magnet, and the other methods have spin only where it found one. Wavenumbers are with the slab held still, so by the reduced mass the stretch of a bond to one of its atoms is too low, by up to about half where that atom is much the lighter. Reactants and products are each at their lowest found, and apart, from runs that aren't among those timed here. Atoms count as bonded within 1.22 times the sum of their covalent radii plus 0.1 Å, and hollows of different stacking aren't told apart.", "search": "The learned potential PET-MAD began 18 scans and 40 guesses with the bonds half made, and refined the lowest, which it also tried at 24 other places. Another learned potential climbed from 32 copies of the lowest tops. DFT tried 4 of the lowest paths, and a lower one may exist. Moves between sites and conformers are taken to be faster than the step. One calculator jumped between all these structures, which is the likely cause of any warning on its trajectory's energy.", "known_errors": ["Against 15 barriers of small molecules on Ru, Rh, Ir and NiAl, derived from measurements (three are those of functionals that match molecular beams, one of them RPBE), the mean absolute error was 0.41 eV (46% of the mean size) in rev-vdW-DF2, 0.50 (55%) in r²SCAN+rVV10, 0.35 (39%) in optB88-vdW and 0.16 (18%) in RPBE. On average rev-vdW-DF2 put the 7 from the gas 0.56 eV (77%) too low, the 5 splittings on the surface 0.29 eV (31%) too low and the 3 recombinations 0.28 eV (22%) too high. In rev-vdW-DF2, 29 differences between them of over 0.2 eV (0.87 on average) were 58% off, and 86% had the right sign. So rev-vdW-DF2 missed our pass mark (0.2 eV and 25%, with differences under 50% off and 85% right in sign). RPBE met it. Trends between faces are barely tested. No measured case had a halogen, a precursor or a large ligand, or was on Mo or a silicide.", "In all 26 whole reactions that were checked against tabulated enthalpies (of metal halides, carbonyls and RuO₄), all four methods put the way from the gaseous precursor to the film too far uphill, by a mean 1.6 to 1.9 eV a molecule (47% to 57% of the mean size). Their spread doesn't show this error, and how it's shared among the steps is unknown.", "A random 162 steps were searched again on PET-MAD alone, about three times as hard and from another seed. In rev-vdW-DF2 its top was over 0.1 eV lower (about 14% of a typical barrier) in 24, and that much higher in 11. Only 10 of the lower ones were converged saddles that lead to the products, and those were at most 0.5 eV lower.", "As a test of the program alone, VASP made r²SCAN+rVV10 single points on the same structures for 1099 steps of smaller fragments without spin. Its barriers differed from our DFT code's by a mean 0.004 eV (0.6% of their mean size), and by at most 0.03."], "outcome": "The top is a saddle that was converged on DFT's forces, with a negative curvature along its mode. DFT relaxations from its two sides gave the structures before and after it. Those could stop at 0.05 eV/Å, so either may be a shelf and no true minimum.", "top_above_the_reactants_eV": {"rev-vdW-DF2": 0.12, "r²SCAN+rVV10": 0.13, "optB88-vdW": 0.16, "RPBE": 0.22, "range": "0.10 eV, 63% of their mean size (0.04 eV without RPBE)"}, "reaction_energy_eV": {"rev-vdW-DF2": -0.14, "r²SCAN+rVV10": -0.2, "optB88-vdW": -0.06, "RPBE": -0.06, "range": "0.14 eV, 122% of their mean size (0.14 eV without RPBE)", "signs": "agree"}, "rates": {"about": "By transition-state theory, at kT/h over the highest in free energy of the top and the two sides, with no tunnelling, diffusion or count of equivalent paths. Where two fragments meet, a constant is per site, and is to be multiplied by both coverages. The adsorbate's atoms vibrate harmonically on a rigid slab, with imaginary modes and those under 50 cm⁻¹ raised to that, which understates the entropy of what is loosely bound.", "°C": [200, 300, 400], "forward": {"rev-vdW-DF2_zero_point_change_to_the_top_eV": -0.02, "rev-vdW-DF2_prefactor_over_the_top_at_300_°C_per_s": "4.4e+12", "log10_rate_constant_per_s": {"rev-vdW-DF2": [11.6, 11.8, 11.9], "r²SCAN+rVV10": [11.4, 11.6, 11.8], "optB88-vdW": [11.1, 11.4, 11.6], "RPBE": [10.5, 10.9, 11.2], "range": [1.1, 0.9, 0.7], "range_without_RPBE": [0.5, 0.4, 0.3]}}, "backward": {"rev-vdW-DF2_zero_point_change_to_the_top_eV": 0.0, "rev-vdW-DF2_prefactor_over_the_top_at_300_°C_per_s": "4.4e+12", "log10_rate_constant_per_s": {"rev-vdW-DF2": [9.9, 10.4, 10.7], "r²SCAN+rVV10": [9.1, 9.7, 10.2], "optB88-vdW": [10.4, 10.8, 11.1], "RPBE": [9.7, 10.2, 10.6], "range": [1.3, 1.1, 0.9], "range_without_RPBE": [1.3, 1.1, 0.9]}}}, "in_rev-vdW-DF2": {"apart": {"Al(iPr-amd)Cl*": "Al to 2 Al and 1 Co; Cl to 1 Co", "Al(iPr-amd)*": "Al to 2 Al and 2 Co", "Cl*": "Cl to 1 Al and 2 Co"}, "along_the_path": {"before": {"eV_against_the_top_on_the_structures_mesh": -0.12, "parting_Al1–Cl29_Å": 2.32, "bonded": "Al to 2 Al and 1 Co; Cl to 1 Co"}, "top": {"eV_against_the_top_on_the_structures_mesh": 0.0, "parting_Al1–Cl29_Å": 2.58, "bonded": "Al to 2 Al and 2 Co; Cl to 1 Co"}, "after": {"eV_against_the_top_on_the_structures_mesh": -0.23, "parting_Al1–Cl29_Å": 3.35, "bonded": "Al to 2 Al and 2 Co; Cl to 1 Al and 2 Co"}}, "at_the_top": {"bonds_to_the_slab_Å": {"Al1–Co(s)": [2.35, 2.63], "Al1–Al(s)": [2.9, 2.91], "Cl29–Co(s)": [2.32]}, "own_bonds_Å": {"Al1–C6": 2.36, "C2–C6": 1.5, "Al1–N7": 1.94, "C6–N7": 1.34, "N7–C8": 1.46, "C8–C10": 1.53, "C8–C14": 1.53, "Al1–N18": 1.95, "C6–N18": 1.34, "N18–C19": 1.46, "C19–C21": 1.53, "C19–C25": 1.53, "Al1–Cl29": 2.58}, "bader_charge_e": 0.38, "bader_charges_e": {"Al1": 1.95, "C2": 0.02, "C6": 0.98, "N7": -1.36, "C8": 0.39, "C10": 0.01, "C14": 0.02, "N18": -1.36, "C19": 0.39, "C21": 0.02, "C25": 0.01, "Cl29": -0.68}, "work_function_eV": {"clean": 5.01, "with_it": 3.92}, "d_band_centre_of_the_bonded_atoms_when_clean_eV": -0.72, "largest_move_of_a_slab_atom_Å": 0.15, "wavenumbers_cm-1": "52i 32 37 40 48 59 61 70 87 98 103 112 132 177 190 230 234 239 244 260 269 277 303 393 418 428 439 444 496 548 565 607 811 820 871 894 895 911 918 920 1007 1009 1061 1104 1111 1129 1150 1160 1233 1288 1294 1330 1339 1343 1343 1351 1362 1363 1406 1419 1419 1423 1425 1432 1435 1438 1441 1442 1470 1486 2889 2895 2907 2909 2927 2928 2959 2971 2974 2983 2988 3005 3006 3010 3018 3026 3061", "structure_Å": "Al1 0.00 0.00 1.95; C2 0.38 0.36 5.77; H3 0.40 1.42 6.04; H4 -0.47 -0.11 6.30; H5 1.30 -0.11 6.13; C6 0.22 0.19 4.29; N7 -0.56 0.98 3.53; C8 -1.43 2.03 4.04; H9 -1.39 2.00 5.14; C10 -0.95 3.41 3.58; H11 -1.02 3.51 2.49; H12 0.10 3.59 3.87; H13 -1.58 4.20 4.02; C14 -2.88 1.78 3.62; H15 -3.22 0.78 3.96; H16 -3.54 2.54 4.05; H17 -2.98 1.82 2.53; N18 0.84 -0.73 3.54; C19 1.67 -1.82 4.06; H20 1.72 -1.73 5.15; C21 1.03 -3.18 3.74; H22 0.97 -3.33 2.65; H23 0.02 -3.25 4.15; H24 1.65 -3.99 4.16; C25 3.09 -1.73 3.51; H26 3.10 -1.90 2.41; H27 3.54 -0.74 3.70; H28 3.73 -2.50 3.96; Cl29 -1.97 -1.65 2.10; Al(s) 0.99 -1.81 -0.10; Al(s) -1.39 1.54 -0.09; Co(s) 0.91 0.65 -0.12; Co(s) -1.42 -0.97 -0.05"}}, "notes": ["Whatever has over nine atoms other than H is in a wider cell than the rest. Each energy is taken against its own cell's clean slab."], "doubts": ["Some of these results are doubtful; see the notes after them."], "notes_on_the_results": {"doubts": ["Al(iPr-amd)Cl* had the program's warning on its electronic state: unconfirmed nonmagnetic state.", "The top had the program's warning on its electronic state: unconfirmed nonmagnetic state."]}, "run_times": ["a search for a fragment's poses with the learned potential PET-MAD (141 atoms): 1,258 s on 16 vCPUs (Intel Xeon).", "a search for a step's saddles with the learned potential PET-MAD (141 atoms): 1,964 s on 16 vCPUs (AMD EPYC).", "rev-vdW-DF2 search for a saddle and its ends in our DFT code, with the learned potential PET-MAD choosing the steps, 2 runs (141 atoms): 857 to 3,957 s each on 16 vCPUs (Intel Xeon).", "rev-vdW-DF2 relaxation of a slab in our DFT code (112 atoms): 90 s on 16 vCPUs (AMD EPYC).", "rev-vdW-DF2 single point on a slab in our DFT code, with a search for lower electronic states, 3 runs (112 to 141 atoms): 39 to 1,639 s each on 16 vCPUs (AMD EPYC).", "r²SCAN+rVV10 single point on a slab in our DFT code, with a search for lower electronic states, 2 runs (112 to 141 atoms): 196 to 229 s each on 16 vCPUs (AMD EPYC).", "optB88-vdW single point on a slab in our DFT code, with a search for lower electronic states, 2 runs (112 to 141 atoms): 59 to 101 s each on 16 vCPUs (AMD EPYC, Intel Xeon).", "RPBE single point on a slab in our DFT code, with a search for lower electronic states, 2 runs (112 to 141 atoms): 37 to 45 s each on 16 vCPUs (AMD EPYC, Intel Xeon).", "searches for saddles and their ends with a learned potential, and not DFT (141 atoms): 34 s on one shared H100.", "rev-vdW-DF2 force constants of an adsorbate by finite differences in our DFT code, 5 runs (141 atoms): 1,056 to 2,077 s each on 16 vCPUs (AMD EPYC, Intel Xeon)."]}